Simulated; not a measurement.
{"formula": "Cs3Nb2Cl9", "space_group": "P6_3/mmc", "property": "Bader charges", "method": {"name": "r²SCAN+rVV10, with Bader's analysis of the density", "program": "our DFT code", "known_error": "In our tests on over 100 crystals, our DFT code's and VASP's mean charges of an element differed by 0.01 e in the median, and by about 0.3 e at most, in perchlorates, where our DFT code's match a calculation with all the electrons."}, "notes": ["A Bader charge is not an oxidation state: in a salt it's usually smaller, and in an alloy it also counts how the atoms share the space.", "Our own script averages the atoms' charges, and gives any maximum of the density on a bond between two like atoms of a non-metal or metalloid to those atoms.", "The remaining notes are on the crystal's structure and ground state.", "Without a U, the gap in r²SCAN+rVV10 of a compound with moments on an open d shell can be several times too narrow.", "r²SCAN+rVV10 can choose the wrong magnetic order, or give one to a crystal that really has none."], "values": {"mean_charges_e": {"Cs": 0.88, "Nb": 1.79, "Cl": -0.69}, "mean_basin_volumes_Å3": {"Cs": 35.6, "Nb": 13.0, "Cl": 30.0}}, "structure": {"cell": {"a": 7.352, "c": 17.286}, "sites": [["Cs", "2b", 0, 0, 0.25], ["Cs", "4f", "1/3", "2/3", 0.0753], ["Nb", "4f", "1/3", "2/3", 0.6736], ["Cl", "6h", 0.4959, 0.9918, 0.25], ["Cl", "12k", 0.1747, 0.3494, 0.5943]], "relaxed_in": "r²SCAN+rVV10", "starting_structure": "a calculated one from the Materials Cloud three-dimensional crystals database, as copied in the data set Massive Atomic Diversity"}, "ground_state": {"method": "r²SCAN+rVV10", "program": "our DFT code", "energy_above_hull_meV_per_atom": 0, "magnetic_order": "antiferromagnetic"}, "run_times": {"this_property": ["Our DFT code, r²SCAN+rVV10 single point with Bader charges (56 atoms, 54 k-points, spin-polarised): 2.5 min on 16 vCPUs (AMD EPYC)."]}}